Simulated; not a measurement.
{"formula": "Sr2GaSn2", "space_group": "C2/m", "property": "relaxed structure and formation energy", "method": {"name": "r²SCAN", "program": "dft", "known_error": "On alloys and other crystals with few anions or none in our tests, it missed measured formation enthalpies by 0.05 eV per atom and volumes by 1.5% on average. Its competing phases and elements may have used any of our builds. Put on one zero, their energies agreed within 0.13 meV per atom in nine of ten, but about one magnetic run in fifty ended in another state."}, "notes": ["A learned potential took the relaxation's first steps, and DFT finished it. No distortion of lower symmetry was looked for, except any that an order of spins or orbitals brings, so the crystal may be unstable against one.", "The values with spin–orbit coupling rest on a further run, with no atom moved. All the others leave it out.", "The hull is built from a list of measured and predicted phases of these elements, in the same method. Most of those were relaxed by a learned potential and then loosely by DFT, which in a few left the potential's cell as it was.", "The states at the Fermi level are averaged over about 0.1 eV.", "A label such as Sr1 counts that element's sites, in the structure's order.", "The formation energy is relative to fcc Sr (ferromagnetic in r²SCAN, unlike the real metal; the moments lower that metal by about 8 meV per Sr atom), α-Ga and grey Sn.", "Our list of phases has no other structure of this formula, so none was compared.", "r²SCAN puts grey tin, the reference for Sn, about 0.1 eV per atom too far below white tin, the metal (against the real difference in Mehl et al., arXiv:2010.07168). So a metal's formation energy can be about 0.1 eV too high for each Sn atom, as our fit to measured intermetallics also finds, with a wide scatter. That changes its energy above the hull only where elemental Sn is a competing phase."], "values": {"formation_energy_eV_per_atom": -0.631, "energy_above_hull_meV_per_atom": 68, "cohesive_energy_eV_per_atom": 3.22, "band_gap_eV": 0.0, "states_at_fermi_level_per_eV_per_atom": 0.24, "unenhanced_sommerfeld_coefficient_mJ_per_K2_per_mol_of_atoms": 0.57, "density_g_per_cm3": 5.28, "volume_Å3_per_atom": 30.37, "magnetic_order": "none", "formation_energy_with_spin_orbit_eV_per_atom": -0.633, "band_gap_with_spin_orbit_eV": 0.0, "states_at_fermi_level_with_spin_orbit_per_eV_per_atom": 0.23, "dimensions_of_bonding": 3, "is_polar": false, "nearest_neighbours_Å": {"Ga–Sn": 2.81, "Sr–Sn": 3.26, "Sr–Ga": 3.35}, "neighbours": {"Sr1": "4 Ga (2 at 3.35, 1 at 3.80 and 1 at 3.94 Å), 7 Sn at 3.39 to 3.75 Å and 4 Sr (1 at 3.82, 1 at 4.08 and 2 at 4.33 Å)", "Sr2": "6 Sn at 3.26 to 3.55 Å, 2 Ga at 3.57 Å and 6 Sr at 3.97 to 4.35 Å", "Ga": "4 Sn (1 at 2.81, 1 at 2.85 and 2 at 2.86 Å) and 5 Sr (2 at 3.35, 2 at 3.57 and 1 at 3.80 Å)", "Sn1": "3 Ga (1 at 2.81 and 2 at 2.86 Å), 6 Sr at 3.26 to 3.75 Å and 1 Sn at 3.66 Å", "Sn2": "1 Ga at 2.85 Å, 1 Sn at 3.01 Å (Ga–Sn–Sn 107°) and 7 Sr at 3.38 to 3.55 Å"}, "lowest_mixture_of_other_formulas": [{"formula": "SrGaSn", "space_group": "P6_3/mmc", "share_of_atoms": 0.6, "formation_energy_eV_per_atom": -0.635, "structure_is_from": "the Materials Project"}, {"formula": "SrSn", "space_group": "Cmcm", "share_of_atoms": 0.4, "formation_energy_eV_per_atom": -0.795, "structure_is_from": "the Materials Project"}], "energy_above_that_mixture_meV_per_atom": 68}, "structure": {"cell": {"a": 12.255, "b": 4.82, "c": 11.489, "beta": 116.5}, "sites": [["Sr", "4i", 0.0015, 0, 0.1671], ["Sr", "4i", 0.1793, 0, 0.6086], ["Ga", "4i", 0.3068, 0, 0.1554], ["Sn", "4i", 0.3331, 0, 0.925], ["Sn", "4i", 0.4687, 0, 0.6127]], "relaxed_in": "r²SCAN", "before_relaxation": {"source": "a calculated one from the Alexandria database", "space_group": "C2/m", "cell": {"a": 12.26, "b": 4.847, "c": 11.564, "beta": 116.29}, "sites": [["Sr", "4i", 0.0021, 0, 0.1693], ["Sr", "4i", 0.1808, 0, 0.6095], ["Ga", "4i", 0.3049, 0, 0.157], ["Sn", "4i", 0.3388, 0, 0.9281], ["Sn", "4i", 0.4676, 0, 0.6118]]}}, "notes_on_the_results": {"notes": ["No moments survive from a start with parallel spins.", "It has no gap, as the valence and conduction bands overlap, by at least 0.46 eV.", "With spin–orbit coupling it has no gap, as the valence and conduction bands overlap by at least 0.43 eV. Without it there is none, as they overlap by at least 0.46 eV. The two overlaps come from different k-points, so a change in them needn't all be the coupling's."]}, "run_times": {"relaxation_and_ground_state": ["The learned potential PET-MAD, first guess at the structure, which DFT may not use (10 atoms): 14 s on 4 vCPUs (AMD EPYC).", "r²SCAN single point, 2 runs (10 atoms): 11 s (120 k-points, light settings) and 22 s (40 k-points, spin-polarised) on 4 vCPUs (AMD EPYC).", "r²SCAN single point, 2 runs (10 atoms): 9 s (120 k-points, spin-polarised, light settings) and 11 s (300 k-points) on 16 vCPUs (AMD EPYC).", "r²SCAN relaxation (10 atoms, 128 k-points, 6 steps): 15 s on 16 vCPUs (AMD EPYC).", "r²SCAN single point with band energies, 3 runs (10 atoms, 192 k-points): from 8 s (bands at 20 k-points) to 15 s (bands at 241 k-points) on 16 vCPUs (AMD EPYC), summing to 32 s.", "r²SCAN single point with density of states (10 atoms, 81 k-points, 648-point k-mesh for the density of states): 13 s on 16 vCPUs (AMD EPYC).", "r²SCAN+SOC single point with density of states (10 atoms, 81 k-points, 648-point k-mesh for the density of states): 49 s on 16 vCPUs (AMD EPYC).", "r²SCAN+SOC single point with band energies (10 atoms, 81 k-points, bands at 14 k-points): 15 s on 16 vCPUs (AMD EPYC).", "Together these used 42 vCPU-minutes."]}}